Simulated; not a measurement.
{"formula": "SrNbF6", "space_group": "R-3m", "property": "Bader charges", "method": {"name": "r²SCAN, with Bader's analysis of the density", "program": "our DFT code", "known_error": "In our tests on over 100 crystals, our DFT code's and VASP's mean charges of an element differed by 0.01 e in the median, and by about 0.3 e at most, in perchlorates, where our DFT code's match a calculation with all the electrons."}, "notes": ["A Bader charge is not an oxidation state: in a salt it's usually smaller, and in an alloy it also counts how the atoms share the space.", "Our own script averages the atoms' charges, and gives any maximum of the density on a bond between two like atoms of a non-metal or metalloid to those atoms.", "The remaining notes are on the crystal's structure and ground state.", "r²SCAN can choose the wrong magnetic order, or give one to a crystal that really has none."], "caution": "The crystal's structure or ground state is in some doubt; see the notes after the results.", "values": {"mean_charges_e": {"Sr": 1.77, "Nb": 2.75, "F": -0.75}, "mean_basin_volumes_Å3": {"Sr": 17.9, "Nb": 10.6, "F": 17.6}}, "structure": {"cell": {"a": 6.337, "c": 14.621}, "sites": [["Sr", "3a", 0, 0, 0], ["Nb", "3b", 0, 0, 0.5], ["F", "18h", 0.1524, 0.8476, 0.5728]], "relaxed_in": "r²SCAN", "starting_structure": "a calculated one, made by putting other elements into a structure from the Materials Project or the Crystallography Open Database and relaxing it with the learned potential PET-OMat"}, "ground_state": {"method": "r²SCAN", "program": "our DFT code", "energy_above_hull_meV_per_atom": 62, "magnetic_order": "ferromagnetic", "kind_of_order_is_decided_in_this_method": false}, "notes_on_the_results": {"notes": ["The basins leave out 21% of the cell, where the density is under 0.001 electrons per bohr³.", "The remaining notes are on the crystal's structure and ground state.", "The crystal's relaxation began in space group R-3 with 8 atoms in the primitive cell, and ended within 0.03 Å of the higher symmetry of space group R-3m.", "The magnetic order is undecided, since the lowest states are too close to rank with confidence.", "The gap depends on the order: in r²SCAN and on the same k-points, another state, with opposed spins and no net moment, has a gap that is 0.07 eV wider.", "Without a U, the gap in r²SCAN of a compound with moments on an open d shell can be several times too narrow."]}, "run_times": {"this_property": ["Our DFT code, r²SCAN single point with Bader charges (8 atoms, 6×6×6 k-mesh, spin-polarised): 24 s on 4 vCPUs (AMD EPYC)."]}}